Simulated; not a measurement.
{"formula": "CaAgZn2Ga2", "space_group": "P-3m1", "property": "optical response and colour of a metal", "method": {"name": "r²SCAN", "program": "dft", "known_error": "In our tests on 21 metals, its reflectance near 633 nm missed the measured one by 4 percentage points in the median, but by 19 to 28 in copper, TiN and AuAl₂, and in an earlier test by 38 in VN."}, "notes": ["The spectrum is that of independent particles, without local fields or spin–orbit coupling. The free electrons' damping isn't calculated, but taken as 0.1 eV. The transitions between bands are smeared by 0.1 eV, and their lifetimes, which would smooth peaks and dips, are left out.", "A reflectance is a flat surface's at normal incidence, and the colour is that of its mirror reflection in daylight. They and ε are means over polarisations. The film is free-standing and has that mean ε, and the sunlight is AM1.5G. The sphere is far smaller than the wavelength, and a value for a range is a mean over photon energy. The dip is the lowest clear local minimum from 390 to 750 nm, and its place is only rough.", "The lowest plasmon is taken as the first energy at which ε₁ rises through zero with an ε₂ under 2, or under 5 if that zero is sharp. The strongest peak of energy loss can lie far higher. Over 8 eV ε₁ often grazes zero, so the plasmon can be many eV wide, and another zero could have counted. Its energy hasn't been tested against measurement."], "values": {"unscreened_plasma_energy_of_free_electrons_eV": 6.09, "least_unscreened_plasma_energy_over_polarisations_eV": 4.74, "polarisation_of_plasmon_and_onset": "across c", "lowest_plasmon_eV": 12.58, "interband_onset_eV": null, "reflectance_percent": {"450 nm": 56, "550 nm": 62, "633 nm": 64, "650 nm": 64}, "permittivity_at_633_nm": {"ε1": -8.5, "ε2": 21}, "dip_in_reflectance": {"wavelength_nm": 420, "reflectance_percent": 55}, "interband_ε2": {"0.5 eV": 34, "0.75 eV": 41, "1 eV": 28, "1.25 eV": 22, "1.5 eV": 20, "2 eV": 20, "3 eV": 14, "5 eV": 4.9}, "plasmonic_quality_−ε1/ε2_at_633_nm": 0.4, "colour_CIELAB": {"L*": 83, "a*": -1, "b*": 5, "C*": 5}, "sunlight_absorbed_by_an_opaque_piece_percent": 34, "daylight_through_a_10_nm_film_percent": 23, "width_of_hyperbolic_range_eV": 0.0, "absorption_of_a_small_sphere_in_water_um2_per_um3": {"400 to 700 nm": 16, "700 to 1350 nm": 4.7}, "mean_interband_ε2_from_800_to_2500_nm": 29}, "structure": {"cell": {"a": 4.322, "c": 6.987}, "sites": [["Ca", "1a", 0, 0, 0], ["Ag", "1b", 0, 0, 0.5], ["Zn", "2d", "1/3", "2/3", 0.3103], ["Ga", "2d", "1/3", "2/3", 0.7201]], "relaxed_in": "r²SCAN", "starting_structure": "a calculated one from the Alexandria database"}, "ground_state": {"method": "r²SCAN", "program": "dft", "energy_above_hull_meV_per_atom": 89, "magnetic_order": "none"}, "notes_on_the_results": {"notes": ["The free electrons' plasma energy is 6.09 eV (6.7 across c and 4.7 along c). The plasmon is given for light polarised across c, where the crystal conducts best. With the transitions between bands, the lowest plasmon lies at 12.58 eV, where that polarisation's ε₁ rises through zero and ε₂, with the free electrons' part, is 0.61.", "Up to 8 eV, the mean ε₂ of the transitions between bands has local peaks of 45 at 0.7 eV and 24 at 1.8 eV. For light polarised across c, the ε₂ of the transitions between bands is already over 1 at 0.3 eV, the lowest energy that is looked at, so no onset is given. A clear window, in which it stays under 1 just above the plasmon, is looked for only where the plasmon lies under 5 eV.", "At 633 nm, depending on the polarisation, it reflects 67% across c and 58% along c, a contrast of 8 points by the unrounded values.", "The absorption of a small sphere of it in water has no strong, clear peak between 0.5 and 5 eV, but rises to 111 μm² per μm³ by 5 eV. The sphere's plasmon needs ε₁ near −3.5 and a small ε₂.", "From 1.11 eV to 1.85 eV, ε₁ is negative for one polarisation and positive for another. But to count as hyperbolic it has to be larger in size than ε₂ in both, and no such range is 0.05 eV wide. Within that stretch it comes nearest at 1.46 eV, where ε is −15 + 24i across c and 9.5 + 15i along c."]}, "run_times": {"this_property": ["r²SCAN single point with independent-particle optics (6 atoms, 700 k-points, 80 bands, k·p interpolation between the k-points): 65 s on 4 vCPUs (AMD EPYC)."]}}